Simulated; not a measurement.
{"formula": "YScZn2Sn2", "space_group": "P6_3/mmc", "property": "electron–phonon coupling and superconductivity", "method": {"name": "Harmonic phonons and their coupling to the electrons by linear response in r²SCAN, without spin–orbit coupling, and then the isotropic Eliashberg equations, with an assumed μ* of 0.13, the conventional value (arXiv:cond-mat/9604124), which we take at the phonons' root mean square energy", "program": "dft", "known_error": "In our tests on 39 superconductors it gave 0.3 to 5.5 times the measured transition temperature, and typically 1.3 times, on 20 its λ was typically 1.5 times the value inferred from experiment, and a few metals that hardly superconduct, or don't, got transitions of up to 12 K."}, "notes": ["The mesh of phonons stands for a supercell 13 Å wide. The electrons' smearing of 0.4 eV, with which the phonons were calculated, can hide a weak charge-density wave. For the sums over the Fermi surface, the phonons and their coupling were interpolated onto a much denser mesh.", "A transition temperature of zero means that none was found down to 0.1 K."], "caution": "Some of these results are doubtful; see the notes after them.", "values": {"electron_phonon_coupling_lambda": 0.12, "lambda_by_the_element_that_moves": {"Y": 0.02, "Sc": 0.02, "Zn": 0.04, "Sn": 0.04}, "three_lowest_branches_share_of_lambda_percent": 11, "most_strongly_coupled_share_of_the_zone_that_gives_half_of_lambda_percent": 33, "superconducting_temperature_K": 0.0, "superconducting_temperature_at_other_mu_star_K": {"0.10": 0, "0.16": 0}, "superconducting_temperature_anisotropic_K": 0.0, "sommerfeld_coefficient_with_phonon_enhancement_mJ_per_K2_per_mol_of_formula_units": 2.5, "states_of_both_spins_at_fermi_level_per_eV_per_atom": 0.16, "plasma_energy_eV": 2.3, "root_mean_square_fermi_speed_1e6_m_per_s": 0.53, "coupling_weighted_logarithmic_mean_phonon_energy_meV": 15, "coupling_weighted_root_mean_square_phonon_energy_meV": 18, "lambda_times_mean_square_phonon_energy_meV2": 39, "phonon_energy_below_which_half_of_lambda_lies_meV": 17, "highest_phonon_energy_meV": 29}, "structure": {"cell": {"a": 4.387, "c": 15.775}, "sites": [["Y", "2a", 0, 0, 0], ["Sc", "2b", 0, 0, 0.25], ["Zn", "4f", "1/3", "2/3", 0.1672], ["Sn", "4f", "1/3", "2/3", 0.6179]], "relaxed_in": "r²SCAN", "starting_structure": "a calculated one from the Open Quantum Materials Database"}, "ground_state": {"method": "r²SCAN", "program": "dft", "energy_above_hull_meV_per_atom": 0, "magnetic_order": "none"}, "notes_on_the_results": {"notes": ["With an eighth of the points on the mesh for the Fermi surface, λ comes out within 1%. The full mesh's density of states is within 3% of the converged one. The phonons' own mesh wasn't refined. The phonons were calculated directly at none of the wavevectors that would double the primitive cell, so an instability there could be missed."]}, "run_times": {"this_property": ["r²SCAN single point, 2 runs (12 atoms): 10 s (54 k-points) and 31 s (484 k-points) on 4 vCPUs (Intel Xeon).", "r²SCAN relaxation (12 atoms, 243 k-points, 2 steps): 12 s on 16 vCPUs (Intel Xeon).", "r²SCAN DFPT electron–phonon coupling with its ground state, Boltzmann resistivity and Eliashberg equations (12 atoms, 243 k-points, 9-point q-mesh, 4,608-point fine k- and q-mesh): 77 min on 60 vCPUs (Intel Xeon).", "Together these used 77 vCPU-hours."]}}